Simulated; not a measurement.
{"formula": "PdSe", "space_group": "P4_2/mbc", "property": "point defect", "of": {"defect": "S on Se's site", "site": ["Se", "8g", 0.4036, 0.9036, 0.25]}, "method": {"name": "HSE06 supercell at one k-point, with the atoms held where r²SCAN left them after a search in PBEsol, and corrected for its size", "program": "VASP 6.6.1, with our DFT code for the band gap and the permittivities, and pydefect 0.10.1 for the correction", "known_error": "This sort of defect wasn't checked systematically, but donors' levels deeper than 0.1 eV were 0.3 eV from measured ones on average, and anion vacancies' 0.5 eV."}, "notes": ["VASP then ran HSE06 on one of the defect's structures and on the perfect cell, with the atoms held. Those are the states that were stable in r²SCAN or might become so, and the hybrid hasn't tested any other charge. The valence-band top is the perfect cell's highest level, moved by r²SCAN's step from its k-point to the true top, and the gap of 0.9 eV is HSE06's by our DFT code.", "An electron that might trap itself beside it wasn't sought. Only the nearest neighbours are listed, so longer bonds may be left out."], "caution": "Some of these results are doubtful; see the notes after them.", "values": {"host_band_gap_eV": 0.92, "stable_charges": [0], "transition_levels": []}, "structure": {"cell": {"a": 11.688, "c": 7.057}, "sites": [["Pd", "8g", 0.1128, 0.6128, 0.25], ["Pd", "8h", 0.0448, 0.1303, 0], ["Pd", "8h", 0.2314, 0.3578, 0], ["Se", "8g", 0.4036, 0.9036, 0.25], ["Se", "16i", 0.1103, 0.823, 0.2245]], "relaxed_in": "r²SCAN", "starting_structure": "a measured one from the Crystallography Open Database"}, "ground_state": {"method": "r²SCAN", "program": "our DFT code", "energy_above_hull_meV_per_atom": 0, "magnetic_order": "none"}, "notes_on_the_results": {"notes": ["Charges from +2 to −2 were calculated, in a supercell of 96 atoms whose images lie 13.7 Å apart. There, at one mean-value k-point, away from Γ, VASP relaxed 16 defect structures with PBEsol, and then, with r²SCAN, the best at each charge that the defect held. A relaxation stops, often at its first step in the second functional, once it is predicted to gain under 4 meV more in the first or 8 meV in the second, and that gain is counted. One that runs out of steps may have up to 50 meV left. The size correction (after Kumagai and Oba) uses a static permittivity of 20 to 21 by axis, from our DFT code's perturbation theory with r²SCAN. That functional gives this crystal a direct gap of only 0.50 eV, so the permittivity is a rough one, from a coarse k-mesh that avoids the points of high symmetry. Of two sites it is on the one that is lowest at a charge of 0, by 0.12 eV in PBEsol. Its other charges were started only there, and on another site its levels may differ.", "The defect is neutral at every Fermi level, with no level found in the gap. No positive state was found to be stable in the gap. No negative state was found to be stable in the gap.", "Counting from the valence-band top, the study from r²SCAN's energies, in the same gap, has no level in the gap.", "At a charge of 0, it has 4 Pd at 2.34 to 2.37 Å, where Se had 4 Pd at 2.43 to 2.45 Å.", "Another form of this crystal is 1 meV per atom lower, so this one may be unstable to a distortion that this supercell can't hold.", "The remaining notes are on the crystal's structure and ground state.", "In r²SCAN, a gap as narrow as this crystal's is often half the real one, or less."]}, "run_times": {"this_property": ["Our DFT code, r²SCAN single point (48 atoms, 12 k-points): 3.4 min on 4 vCPUs (AMD EPYC 7R43).", "Our DFT code, HSE06 single point with band energies (48 atoms, 4 k-points, bands at 6 k-points): 9.0 min on 32 vCPUs (AMD EPYC).", "Our DFT code, HSE06 single point (48 atoms, 4 k-points): 3.1 min on 32 vCPUs (AMD EPYC).", "Our DFT code, r²SCAN single point with band energies (48 atoms, 36 k-points, bands at 4 k-points): 2.7 min on 4 vCPUs (Intel Xeon Platinum 8259CL).", "Our DFT code, r²SCAN DFPT permittivity and Born charges with their ground state (48 atoms, 8 k-points): 33 min on 16 vCPUs (AMD EPYC).", "Our DFT code, r²SCAN DFPT Γ-point phonons with their ground state (48 atoms, 8 k-points): 13 min on one H100 GPU.", "pydefect, finite-size charge corrections, 12 runs: 2 s each on 4 vCPUs (AMD EPYC), summing to 24 s.", "Its runs, timed or not, include those on the perfect crystal, and the semilocal search for the defect's structures."]}}